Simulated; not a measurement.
{"material": "amorphous Al₀.₆Sm₀.₄O₁.₅ on GaN", "family": "amorphous insulators on GaN and silicon carbide", "design": {"channel": "GaN", "host": "Al", "guest": "Sm", "share": 0.4, "nitrogen": 0}, "what": "one periodic stack of amorphous Al₀.₆Sm₀.₄O₁.₅ and GaN(0001), with two interfaces", "formula": "Al29Ga120Sm19H18N120O81", "method": "Quenched from the melt with the learned potential PET-MAD, and partly relaxed in r²SCAN (our DFT code) with the channel's inner planes held. The barriers use this stack's line-up, HSE06 edges for the channel, and dielectric-dependent PBE0 edges for the vibrating glass. The channel is two mirrored halves, whose backs are capped with hydrogen and face each other across a gap.", "check_against_measurements": {"summary": "Barriers for holes were compared with 18 photoemission values from three groups, mostly of simple oxides on GaN. A change of insulator within one group's values was 0.63 eV off, against 1.03 eV for predicting no change, but among the metal oxides alone it was hardly better than predicting no change. Barriers for electrons failed the same check (1.6 eV off, no better than no change), and oxynitrides, the interface's own dipole and the other properties are unchecked.", "properties": {"barrier for holes": {"bar": "missed, with an error in a change of 0.63 eV, where 0.5 was allowed and predicting no change gives 1.03", "least_change_taken_as_resolved": "0.65 eV"}}, "failed": {"barrier for electrons": "an error in a change of 1.63 eV, against a bar of 0.50 and 1.60 for predicting no change"}}, "known_limit": "Against 12 measured cases on GaN and SiC, ten of this method's conduction edges were within about 0.8 eV, as often high as low. MgO's was about 3 eV too low, and that of an oxide of Al and Ti 1.5 eV too high. So a change in the barrier for electrons between insulators was no better than predicting none. Where our DFT code holds a lanthanide's 4f shell in the core, it uses pslibrary's PAW files with an added f projector. That projector was set by agreement with VASP, so a repeat in VASP isn't wholly independent.", "caveats": ["The learned potential treated Sm as Y. DFT has Sm with its 4f shell in the core, so the edges leave out any 4f levels.", "By our own rule, a cell is partly crystallised if its cations' strongest Bragg peak is over half a perfect crystal's. Glassy ones have 0.15 to 0.4 of it, and some lie between.", "The hybrid's gaps of these glasses can miss those of real films by about 2 eV either way. Silica's is 9.9 eV against a measured 8.9 (Afanas'ev and Stesmans, 2000), and MgO's barriers on GaN are 2.3 eV for holes and 0.1 for electrons, against a measured 1.2 and 2.8 (Supardan and colleagues, 2019)."], "against_photoemission": "This very pair wasn't compared. In the check's Al₂O₃ on GaN, the insulator's conduction edge over the channel's valence edge is 0.13 eV above the median of 3 series of measurements (whose values span 0.8 eV), and the barrier for holes is within 0.1 eV of the median of 2 series of measurements (whose values span 0.8 eV). In the check's Al₀.₆₄Ti₀.₃₆O₁.₆₈ on GaN, the insulator's conduction edge over the channel's valence edge is 1.55 eV above one group's measured value, and the barrier for holes is 0.66 eV above one group's measured value. This design may miss by another amount.", "quench_ps": 13.8, "partly_crystallised": false, "strongest_bragg_peak_of_the_cations": 0.194, "barriers_ev": {"electrons": 2.143, "holes": 0.897}, "r2scan_gap_at_one_k_point_ev": 2.288, "largest_force_left_ev_angstrom": 0.498, "structure_from_learned_potential": {"lattice_angstrom": [[9.567, 5.524, 0.0], [-9.567, 5.524, 0.0], [0.0, 0.0, 47.697]], "sites_fractional": [["Ga", 0.9989, 0.4989, 0.5805], ["Ga", 0.1686, 0.8384, 0.5885], ["Ga", 0.0043, 0.0031, 0.5879], ["Ga", 0.1691, 0.3359, 0.5893], ["Ga", 0.3355, 0.672, 0.5892], ["Ga", 0.3308, 0.1688, 0.5886], ["Ga", 0.4961, 0.5019, 0.5886], ["Ga", 0.6645, 0.8323, 0.5888], ["Ga", 0.4979, 0.0008, 0.5869], ["Ga", 0.6635, 0.3302, 0.5875], ["Ga", 0.834, 0.6671, 0.5902], ["Ga", 0.8317, 0.164, 0.5875], ["N", 0.1659, 0.669, 0.5753], ["N", 0.3323, 0.0031, 0.5743], ["N", 0.1666, 0.1704, 0.574], ["N", 0.331, 0.5047, 0.575], ["N", 0.5001, 0.8353, 0.5743], ["N", 0.4986, 0.3345, 0.5751], ["N", 0.6674, 0.665, 0.5753], ["N", 0.8343, 0.999, 0.5751], ["N", 0.6663, 0.1662, 0.5739], ["N", 0.8313, 0.4994, 0.5749], ["N", 0.9997, 0.8316, 0.5752], ["N", 0.0004, 0.3325, 0.5748], ["Ga", 0.1691, 0.6692, 0.5333], ["Ga", 0.3333, 0.0011, 0.5336], ["Ga", 0.1668, 0.1669, 0.5337], ["Ga", 0.3331, 0.5007, 0.5341], ["Ga", 0.5006, 0.8337, 0.5338], ["Ga", 0.4991, 0.3333, 0.5341], ["Ga", 0.6667, 0.6663, 0.5344], ["Ga", 0.8332, 0.999, 0.5341], ["Ga", 0.6665, 0.1663, 0.5334], ["Ga", 0.8309, 0.5003, 0.5331], ["Ga", 0.9997, 0.8329, 0.5342], ["Ga", 0.0005, 0.3311, 0.533], ["N", 0.0, 0.5, 0.5204], ["N", 0.1667, 0.8333, 0.5204], ["N", 0.0, 0.0, 0.5204], ["N", 0.1667, 0.3333, 0.5204], ["N", 0.3333, 0.6667, 0.5204], ["N", 0.3333, 0.1667, 0.5204], ["N", 0.5, 0.5, 0.5204], ["N", 0.6667, 0.8333, 0.5204], ["N", 0.5, 0.0, 0.5204], ["N", 0.6667, 0.3333, 0.5204], ["N", 0.8333, 0.6667, 0.5204], ["N", 0.8333, 0.1667, 0.5204], ["Ga", 0.0, 0.5, 0.4793], ["Ga", 0.1667, 0.8333, 0.4793], ["Ga", 0.0, 0.0, 0.4793], ["Ga", 0.1667, 0.3333, 0.4793], ["Ga", 0.3333, 0.6667, 0.4793], ["Ga", 0.3333, 0.1667, 0.4793], ["Ga", 0.5, 0.5, 0.4793], ["Ga", 0.6667, 0.8333, 0.4793], ["Ga", 0.5, 0.0, 0.4793], ["Ga", 0.6667, 0.3333, 0.4793], ["Ga", 0.8333, 0.6667, 0.4793], ["Ga", 0.8333, 0.1667, 0.4793], ["N", 0.1667, 0.6667, 0.4659], ["N", 0.3333, 1.0, 0.4659], ["N", 0.1667, 0.1667, 0.4659], ["N", 0.3333, 0.5, 0.4659], ["N", 0.5, 0.8333, 0.4659], ["N", 0.5, 0.3333, 0.4659], ["N", 0.6667, 0.6667, 0.4659], ["N", 0.8333, 1.0, 0.4659], ["N", 0.6667, 0.1667, 0.4659], ["N", 0.8333, 0.5, 0.4659], ["N", 0.0, 0.8333, 0.4659], ["N", 1.0, 0.3333, 0.4659], ["Ga", 0.1667, 0.6667, 0.4249], ["Ga", 0.3333, 1.0, 0.4249], ["Ga", 0.1667, 0.1667, 0.4249], ["Ga", 0.3333, 0.5, 0.4249], ["Ga", 0.5, 0.8333, 0.4249], ["Ga", 0.5, 0.3333, 0.4249], ["Ga", 0.6667, 0.6667, 0.4249], ["Ga", 0.8333, 1.0, 0.4249], ["Ga", 0.6667, 0.1667, 0.4249], ["Ga", 0.8333, 0.5, 0.4249], ["Ga", 0.0, 0.8333, 0.4249], ["Ga", 1.0, 0.3333, 0.4249], ["N", 0.0, 0.5, 0.4115], ["N", 0.1667, 0.8333, 0.4115], ["N", 0.0, 0.0, 0.4115], ["N", 0.1667, 0.3333, 0.4115], ["N", 0.3333, 0.6667, 0.4115], ["N", 0.3333, 0.1667, 0.4115], ["N", 0.5, 0.5, 0.4115], ["N", 0.6667, 0.8333, 0.4115], ["N", 0.5, 0.0, 0.4115], ["N", 0.6667, 0.3333, 0.4115], ["N", 0.8333, 0.6667, 0.4115], ["N", 0.8333, 0.1667, 0.4115], ["Ga", 0.0, 0.5, 0.3704], ["Ga", 0.1667, 0.8333, 0.3704], ["Ga", 0.0, 0.0, 0.3704], ["Ga", 0.1667, 0.3333, 0.3704], ["Ga", 0.3333, 0.6667, 0.3704], ["Ga", 0.3333, 0.1667, 0.3704], ["Ga", 0.5, 0.5, 0.3704], ["Ga", 0.6667, 0.8333, 0.3704], ["Ga", 0.5, 0.0, 0.3704], ["Ga", 0.6667, 0.3333, 0.3704], ["Ga", 0.8333, 0.6667, 0.3704], ["Ga", 0.8333, 0.1667, 0.3704], ["N", 0.1667, 0.6667, 0.357], ["N", 0.3333, 1.0, 0.357], ["N", 0.1667, 0.1667, 0.357], ["N", 0.3333, 0.5, 0.357], ["N", 0.5, 0.8333, 0.357], ["N", 0.5, 0.3333, 0.357], ["N", 0.6667, 0.6667, 0.357], ["N", 0.8333, 1.0, 0.357], ["N", 0.6667, 0.1667, 0.357], ["N", 0.8333, 0.5, 0.357], ["N", 0.0, 0.8333, 0.357], ["N", 1.0, 0.3333, 0.357], ["H", 0.3333, 1.0, 0.3356], ["H", 0.1667, 0.1667, 0.3356], ["H", 0.3333, 0.5, 0.3356], ["H", 0.5, 0.8333, 0.3356], ["H", 0.6667, 0.6667, 0.3356], ["H", 0.6667, 0.1667, 0.3356], ["H", 0.8333, 0.5, 0.3356], ["H", 0.0, 0.8333, 0.3356], ["H", 1.0, 0.3333, 0.3356], ["Ga", 0.9958, 0.4952, 0.9967], ["Ga", 0.1573, 0.825, 0.0032], ["Ga", 0.9994, 0.9982, 0.0006], ["Ga", 0.1691, 0.3322, 0.0022], ["Ga", 0.3306, 0.6607, 0.9982], ["Ga", 0.331, 0.1586, 0.0007], ["Ga", 0.4954, 0.4971, 0.0029], ["Ga", 0.6623, 0.8306, 0.9999], ["Ga", 0.495, 0.9944, 0.0008], ["Ga", 0.663, 0.3316, 0.9995], ["Ga", 0.8291, 0.6632, 0.9984], ["Ga", 0.8336, 0.1654, 0.0007], ["N", 0.1632, 0.6583, 0.0125], ["N", 0.3294, 0.9937, 0.0144], ["N", 0.1663, 0.1614, 0.0144], ["N", 0.3317, 0.5011, 0.0149], ["N", 0.4956, 0.8287, 0.0133], ["N", 0.4954, 0.3266, 0.0137], ["N", 0.6663, 0.6671, 0.0135], ["N", 0.831, 0.9964, 0.0132], ["N", 0.6625, 0.1637, 0.0126], ["N", 0.8314, 0.4976, 0.0126], ["N", 0.991, 0.8287, 0.0139], ["N", 0.0005, 0.3333, 0.0131], ["Ga", 0.1663, 0.664, 0.0539], ["Ga", 0.3333, 0.9997, 0.055], ["Ga", 0.1668, 0.1658, 0.0549], ["Ga", 0.3333, 0.5011, 0.0552], ["Ga", 0.4992, 0.832, 0.0543], ["Ga", 0.4997, 0.332, 0.0547], ["Ga", 0.6679, 0.6677, 0.0544], ["Ga", 0.833, 0.9994, 0.0543], ["Ga", 0.6661, 0.1666, 0.0542], ["Ga", 0.8338, 0.5002, 0.0537], ["Ga", 0.9979, 0.8325, 0.0548], ["Ga", 0.0002, 0.3343, 0.0541], ["N", 0.0, 0.5, 0.0679], ["N", 0.1667, 0.8333, 0.0679], ["N", 0.0, 0.0, 0.0679], ["N", 0.1667, 0.3333, 0.0679], ["N", 0.3333, 0.6667, 0.0679], ["N", 0.3333, 0.1667, 0.0679], ["N", 0.5, 0.5, 0.0679], ["N", 0.6667, 0.8333, 0.0679], ["N", 0.5, 0.0, 0.0679], ["N", 0.6667, 0.3333, 0.0679], ["N", 0.8333, 0.6667, 0.0679], ["N", 0.8333, 0.1667, 0.0679], ["Ga", 0.0, 0.5, 0.1089], ["Ga", 0.1667, 0.8333, 0.1089], ["Ga", 0.0, 0.0, 0.1089], ["Ga", 0.1667, 0.3333, 0.1089], ["Ga", 0.3333, 0.6667, 0.1089], ["Ga", 0.3333, 0.1667, 0.1089], ["Ga", 0.5, 0.5, 0.1089], ["Ga", 0.6667, 0.8333, 0.1089], ["Ga", 0.5, 0.0, 0.1089], ["Ga", 0.6667, 0.3333, 0.1089], ["Ga", 0.8333, 0.6667, 0.1089], ["Ga", 0.8333, 0.1667, 0.1089], ["N", 0.1667, 0.6667, 0.1223], ["N", 0.3333, 1.0, 0.1223], ["N", 0.1667, 0.1667, 0.1223], ["N", 0.3333, 0.5, 0.1223], ["N", 0.5, 0.8333, 0.1223], ["N", 0.5, 0.3333, 0.1223], ["N", 0.6667, 0.6667, 0.1223], ["N", 0.8333, 1.0, 0.1223], ["N", 0.6667, 0.1667, 0.1223], ["N", 0.8333, 0.5, 0.1223], ["N", 0.0, 0.8333, 0.1223], ["N", 1.0, 0.3333, 0.1223], ["Ga", 0.1667, 0.6667, 0.1634], ["Ga", 0.3333, 1.0, 0.1634], ["Ga", 0.1667, 0.1667, 0.1634], ["Ga", 0.3333, 0.5, 0.1634], ["Ga", 0.5, 0.8333, 0.1634], ["Ga", 0.5, 0.3333, 0.1634], ["Ga", 0.6667, 0.6667, 0.1634], ["Ga", 0.8333, 1.0, 0.1634], ["Ga", 0.6667, 0.1667, 0.1634], ["Ga", 0.8333, 0.5, 0.1634], ["Ga", 0.0, 0.8333, 0.1634], ["Ga", 1.0, 0.3333, 0.1634], ["N", 0.0, 0.5, 0.1768], ["N", 0.1667, 0.8333, 0.1768], ["N", 0.0, 0.0, 0.1768], ["N", 0.1667, 0.3333, 0.1768], ["N", 0.3333, 0.6667, 0.1768], ["N", 0.3333, 0.1667, 0.1768], ["N", 0.5, 0.5, 0.1768], ["N", 0.6667, 0.8333, 0.1768], ["N", 0.5, 0.0, 0.1768], ["N", 0.6667, 0.3333, 0.1768], ["N", 0.8333, 0.6667, 0.1768], ["N", 0.8333, 0.1667, 0.1768], ["Ga", 0.0, 0.5, 0.2178], ["Ga", 0.1667, 0.8333, 0.2178], ["Ga", 0.0, 0.0, 0.2178], ["Ga", 0.1667, 0.3333, 0.2178], ["Ga", 0.3333, 0.6667, 0.2178], ["Ga", 0.3333, 0.1667, 0.2178], ["Ga", 0.5, 0.5, 0.2178], ["Ga", 0.6667, 0.8333, 0.2178], ["Ga", 0.5, 0.0, 0.2178], ["Ga", 0.6667, 0.3333, 0.2178], ["Ga", 0.8333, 0.6667, 0.2178], ["Ga", 0.8333, 0.1667, 0.2178], ["N", 0.1667, 0.6667, 0.2312], ["N", 0.3333, 1.0, 0.2312], ["N", 0.1667, 0.1667, 0.2312], ["N", 0.3333, 0.5, 0.2312], ["N", 0.5, 0.8333, 0.2312], ["N", 0.5, 0.3333, 0.2312], ["N", 0.6667, 0.6667, 0.2312], ["N", 0.8333, 1.0, 0.2312], ["N", 0.6667, 0.1667, 0.2312], ["N", 0.8333, 0.5, 0.2312], ["N", 0.0, 0.8333, 0.2312], ["N", 1.0, 0.3333, 0.2312], ["H", 0.3333, 1.0, 0.2526], ["H", 0.1667, 0.1667, 0.2526], ["H", 0.3333, 0.5, 0.2526], ["H", 0.5, 0.8333, 0.2526], ["H", 0.6667, 0.6667, 0.2526], ["H", 0.6667, 0.1667, 0.2526], ["H", 0.8333, 0.5, 0.2526], ["H", 0.0, 0.8333, 0.2526], ["H", 1.0, 0.3333, 0.2526], ["O", 0.473, 0.706, 0.8463], ["O", 0.6579, 0.8144, 0.6265], ["Al", 0.3613, 0.8586, 0.6454], ["O", 0.1872, 0.5422, 0.8403], ["Al", 0.1816, 0.1692, 0.9507], ["Al", 0.4859, 0.1124, 0.8062], ["O", 0.9478, 0.3702, 0.8187], ["O", 0.1439, 0.6018, 0.7826], ["O", 0.8391, 0.0777, 0.8061], ["O", 0.4984, 0.0155, 0.6259], ["Al", 0.0636, 0.4217, 0.79], ["Al", 0.1235, 0.1742, 0.8859], ["O", 0.4987, 0.883, 0.6717], ["Al", 0.8925, 0.8502, 0.873], ["Sm", 0.7052, 0.1878, 0.7561], ["O", 0.7843, 0.1261, 0.9087], ["Al", 0.7252, 0.6481, 0.7092], ["Sm", 0.9939, 0.4384, 0.862], ["O", 0.3021, 0.2062, 0.737], ["Al", 0.6495, 0.498, 0.9485], ["Sm", 0.8051, 0.3101, 0.9348], ["Sm", 0.0125, 0.6579, 0.662], ["Sm", 0.8358, 0.8553, 0.6524], ["O", 0.7478, 0.6734, 0.8711], ["O", 0.5119, 0.5026, 0.9654], ["Sm", 0.3603, 0.4076, 0.7106], ["O", 0.1643, 0.8617, 0.7961], ["O", 0.8416, 0.6508, 0.6289], ["O", 0.7317, 0.3354, 0.7281], ["Al", 0.8159, 0.981, 0.7198], ["Al", 0.3017, 0.3071, 0.6463], ["O", 0.0172, 0.0313, 0.9614], ["O", 0.6683, 0.2065, 0.8012], ["Sm", 0.8358, 0.0075, 0.9374], ["O", 0.8064, 0.5477, 0.6857], ["O", 0.8107, 0.4708, 0.9039], ["O", 0.9335, 0.3122, 0.7638], ["Al", 0.8015, 0.2012, 0.8195], ["Sm", 0.9863, 0.2449, 0.6602], ["O", 0.4844, 0.8305, 0.9101], ["O", 0.7608, 0.1727, 0.8556], ["Al", 0.1299, 0.7758, 0.8765], ["O", 0.3032, 0.1125, 0.9602], ["Al", 0.1704, 0.9966, 0.6445], ["O", 0.0351, 0.4595, 0.6686], ["O", 0.4519, 0.1169, 0.7698], ["O", 0.0213, 0.8603, 0.6722], ["O", 0.8864, 0.024, 0.6845], ["O", 0.5754, 0.3978, 0.8605], ["O", 0.9763, 0.49, 0.9578], ["O", 0.5743, 0.4923, 0.9157], ["O", 0.057, 0.7109, 0.8428], ["O", 0.1018, 0.6176, 0.8951], ["O", 0.3012, 0.1646, 0.6269], ["Sm", 0.6403, 0.4686, 0.6529], ["Sm", 0.0591, 0.7176, 0.7593], ["Al", 0.6837, 0.5048, 0.8874], ["O", 0.8473, 0.6306, 0.7359], ["Sm", 0.5438, 0.9191, 0.8616], ["O", 0.8125, 0.6457, 0.9588], ["Sm", 0.1001, 0.0504, 0.7035], ["O", 0.0213, 0.9931, 0.6261], ["Al", 0.0101, 0.7957, 0.8168], ["O", 0.7617, 0.9349, 0.8586], ["O", 0.6578, 0.3467, 0.9602], ["O", 0.4455, 0.029, 0.714], ["O", 0.6498, 0.855, 0.9607], ["O", 0.1934, 0.919, 0.7293], ["Al", 0.2801, 0.9181, 0.697], ["O", 0.2728, 0.043, 0.676], ["O", 0.208, 0.2443, 0.9177], ["Al", 0.5869, 0.0274, 0.6951], ["O", 0.0306, 0.2605, 0.8736], ["O", 0.0452, 0.5801, 0.7171], ["O", 0.0097, 0.8125, 0.8927], ["O", 0.9754, 0.0902, 0.7378], ["Al", 0.2991, 0.7241, 0.9005], ["O", 0.1388, 0.824, 0.9654], ["Sm", 0.2577, 0.7503, 0.8194], ["O", 0.1695, 0.3402, 0.7784], ["Sm", 0.0037, 0.6756, 0.9316], ["O", 0.664, 0.3141, 0.6261], ["O", 0.3111, 0.5632, 0.8945], ["O", 0.2346, 0.7771, 0.6752], ["Sm", 0.7078, 0.6614, 0.7676], ["O", 0.4683, 0.4844, 0.6268], ["O", 0.6863, 0.0248, 0.7242], ["Al", 0.4896, 0.8292, 0.9467], ["O", 0.1974, 0.8612, 0.6276], ["O", 0.2465, 0.1594, 0.8671], ["O", 0.127, 0.3647, 0.7188], ["O", 0.3571, 0.6617, 0.9587], ["O", 0.3419, 0.7091, 0.6269], ["O", 0.5366, 0.4922, 0.7914], ["Al", 0.0492, 0.2645, 0.7489], ["O", 0.8944, 0.6899, 0.7906], ["Al", 0.3975, 0.2841, 0.8512], ["Sm", 0.3538, 0.3045, 0.7846], ["Sm", 0.3621, 0.475, 0.9318], ["O", 0.8194, 0.1691, 0.6257], ["O", 0.3209, 0.5687, 0.6905], ["O", 0.9508, 0.0168, 0.8937], ["Sm", 0.5928, 0.5983, 0.8336], ["O", 0.6927, 0.1699, 0.6741], ["O", 0.438, 0.3743, 0.6725], ["O", 0.1684, 0.3316, 0.6275], ["O", 0.9498, 0.8941, 0.836], ["Al", 0.1436, 0.5117, 0.6995], ["O", 0.3067, 0.8161, 0.8678], ["O", 0.4041, 0.2043, 0.8191], ["Sm", 0.4776, 0.6737, 0.6576], ["O", 0.8365, 0.1697, 0.9627], ["O", 0.6661, 0.6731, 0.6753], ["O", 0.7022, 0.7774, 0.8048], ["Al", 0.2933, 0.948, 0.9489], ["O", 0.2488, 0.8453, 0.9185], ["O", 0.3672, 0.4258, 0.8429], ["O", 0.4524, 0.9584, 0.9616], ["O", 0.4581, 0.9585, 0.8227], ["O", 0.5683, 0.5384, 0.728], ["O", 0.7727, 0.8107, 0.7267], ["Al", 0.8552, 0.1105, 0.8762], ["Al", 0.8564, 0.4953, 0.7173], ["Al", 0.8155, 0.9299, 0.8223], ["O", 0.1689, 0.2222, 0.6742], ["Al", 0.3262, 0.5468, 0.8576], ["O", 0.2179, 0.3287, 0.966], ["Al", 0.3559, 0.0787, 0.7397], ["Al", 0.6618, 0.1602, 0.6389]]}, "structure_after_r2scan": {"lattice_angstrom": [[9.567, 5.524, 0.0], [-9.567, 5.524, 0.0], [0.0, 0.0, 47.697]], "sites_fractional": [["Ga", 0.001, 0.5002, 0.5807], ["Ga", 0.1693, 0.8403, 0.5879], ["Ga", 0.0091, 0.0051, 0.5871], ["Ga", 0.1746, 0.3391, 0.59], ["Ga", 0.3376, 0.6784, 0.5901], ["Ga", 0.3362, 0.17, 0.5879], ["Ga", 0.4998, 0.5034, 0.5883], ["Ga", 0.6653, 0.834, 0.5884], ["Ga", 0.504, 0.0043, 0.5857], ["Ga", 0.6681, 0.3327, 0.587], ["Ga", 0.835, 0.6694, 0.5891], ["Ga", 0.8372, 0.1659, 0.5873], ["N", 0.1676, 0.6704, 0.5751], ["N", 0.3358, 0.004, 0.5739], ["N", 0.172, 0.1745, 0.5739], ["N", 0.3344, 0.5094, 0.5756], ["N", 0.5019, 0.837, 0.5737], ["N", 0.5032, 0.3367, 0.5746], ["N", 0.6686, 0.6674, 0.5748], ["N", 0.8373, 1.0, 0.5748], ["N", 0.6725, 0.1696, 0.5734], ["N", 0.8343, 0.5017, 0.5743], ["N", 0.0013, 0.833, 0.5742], ["N", 0.0056, 0.3349, 0.575], ["Ga", 0.1695, 0.6695, 0.5334], ["Ga", 0.3337, 0.0012, 0.5335], ["Ga", 0.1675, 0.1679, 0.5338], ["Ga", 0.3334, 0.5014, 0.5347], ["Ga", 0.5005, 0.8334, 0.5336], ["Ga", 0.4998, 0.3337, 0.534], ["Ga", 0.6667, 0.6667, 0.5342], ["Ga", 0.8335, 0.999, 0.5341], ["Ga", 0.6673, 0.1668, 0.5332], ["Ga", 0.8315, 0.5006, 0.5331], ["Ga", 0.9998, 0.833, 0.5338], ["Ga", 0.0013, 0.3314, 0.5333], ["N", 0.0, 0.5, 0.5204], ["N", 0.1667, 0.8333, 0.5204], ["N", 0.0, 0.0, 0.5204], ["N", 0.1667, 0.3333, 0.5204], ["N", 0.3333, 0.6667, 0.5204], ["N", 0.3333, 0.1667, 0.5204], ["N", 0.5, 0.5, 0.5204], ["N", 0.6667, 0.8333, 0.5204], ["N", 0.5, 0.0, 0.5204], ["N", 0.6667, 0.3333, 0.5204], ["N", 0.8333, 0.6667, 0.5204], ["N", 0.8333, 0.1667, 0.5204], ["Ga", 0.0, 0.5, 0.4793], ["Ga", 0.1667, 0.8333, 0.4793], ["Ga", 0.0, 0.0, 0.4793], ["Ga", 0.1667, 0.3333, 0.4793], ["Ga", 0.3333, 0.6667, 0.4793], ["Ga", 0.3333, 0.1667, 0.4793], ["Ga", 0.5, 0.5, 0.4793], ["Ga", 0.6667, 0.8333, 0.4793], ["Ga", 0.5, 0.0, 0.4793], ["Ga", 0.6667, 0.3333, 0.4793], ["Ga", 0.8333, 0.6667, 0.4793], ["Ga", 0.8333, 0.1667, 0.4793], ["N", 0.1667, 0.6667, 0.4659], ["N", 0.3333, 1.0, 0.4659], ["N", 0.1667, 0.1667, 0.4659], ["N", 0.3333, 0.5, 0.4659], ["N", 0.5, 0.8333, 0.4659], ["N", 0.5, 0.3333, 0.4659], ["N", 0.6667, 0.6667, 0.4659], ["N", 0.8333, 1.0, 0.4659], ["N", 0.6667, 0.1667, 0.4659], ["N", 0.8333, 0.5, 0.4659], ["N", 0.0, 0.8333, 0.4659], ["N", 1.0, 0.3333, 0.4659], ["Ga", 0.1667, 0.6667, 0.4249], ["Ga", 0.3333, 1.0, 0.4249], ["Ga", 0.1667, 0.1667, 0.4249], ["Ga", 0.3333, 0.5, 0.4249], ["Ga", 0.5, 0.8333, 0.4249], ["Ga", 0.5, 0.3333, 0.4249], ["Ga", 0.6667, 0.6667, 0.4249], ["Ga", 0.8333, 1.0, 0.4249], ["Ga", 0.6667, 0.1667, 0.4249], ["Ga", 0.8333, 0.5, 0.4249], ["Ga", 0.0, 0.8333, 0.4249], ["Ga", 1.0, 0.3333, 0.4249], ["N", 0.0, 0.5, 0.4115], ["N", 0.1667, 0.8333, 0.4115], ["N", 0.0, 0.0, 0.4115], ["N", 0.1667, 0.3333, 0.4115], ["N", 0.3333, 0.6667, 0.4115], ["N", 0.3333, 0.1667, 0.4115], ["N", 0.5, 0.5, 0.4115], ["N", 0.6667, 0.8333, 0.4115], ["N", 0.5, 0.0, 0.4115], ["N", 0.6667, 0.3333, 0.4115], ["N", 0.8333, 0.6667, 0.4115], ["N", 0.8333, 0.1667, 0.4115], ["Ga", 0.0, 0.5, 0.3704], ["Ga", 0.1667, 0.8333, 0.3704], ["Ga", 0.0, 0.0, 0.3704], ["Ga", 0.1667, 0.3333, 0.3704], ["Ga", 0.3333, 0.6667, 0.3704], ["Ga", 0.3333, 0.1667, 0.3704], ["Ga", 0.5, 0.5, 0.3704], ["Ga", 0.6667, 0.8333, 0.3704], ["Ga", 0.5, 0.0, 0.3704], ["Ga", 0.6667, 0.3333, 0.3704], ["Ga", 0.8333, 0.6667, 0.3704], ["Ga", 0.8333, 0.1667, 0.3704], ["N", 0.1667, 0.6667, 0.357], ["N", 0.3333, 1.0, 0.357], ["N", 0.1667, 0.1667, 0.357], ["N", 0.3333, 0.5, 0.357], ["N", 0.5, 0.8333, 0.357], ["N", 0.5, 0.3333, 0.357], ["N", 0.6667, 0.6667, 0.357], ["N", 0.8333, 1.0, 0.357], ["N", 0.6667, 0.1667, 0.357], ["N", 0.8333, 0.5, 0.357], ["N", 0.0, 0.8333, 0.357], ["N", 1.0, 0.3333, 0.357], ["H", 0.3333, 1.0, 0.3356], ["H", 0.1667, 0.1667, 0.3356], ["H", 0.3333, 0.5, 0.3356], ["H", 0.5, 0.8333, 0.3356], ["H", 0.6667, 0.6667, 0.3356], ["H", 0.6667, 0.1667, 0.3356], ["H", 0.8333, 0.5, 0.3356], ["H", 0.0, 0.8333, 0.3356], ["H", 1.0, 0.3333, 0.3356], ["Ga", 0.9969, 0.4966, 0.9969], ["Ga", 0.1594, 0.8277, 0.0037], ["Ga", 0.0002, 0.9991, 0.0004], ["Ga", 0.1689, 0.333, 0.0025], ["Ga", 0.331, 0.6624, 0.9991], ["Ga", 0.3325, 0.1609, 0.0011], ["Ga", 0.4966, 0.4981, 0.0034], ["Ga", 0.6623, 0.8305, 0.0005], ["Ga", 0.4972, 0.9967, 0.0018], ["Ga", 0.6641, 0.3333, 0.9994], ["Ga", 0.83, 0.6649, 0.999], ["Ga", 0.8341, 0.1651, 0.0], ["N", 0.1636, 0.66, 0.0129], ["N", 0.3314, 0.9962, 0.0149], ["N", 0.1669, 0.1623, 0.0146], ["N", 0.3325, 0.5018, 0.0151], ["N", 0.4963, 0.8301, 0.014], ["N", 0.4969, 0.3277, 0.0141], ["N", 0.6669, 0.6679, 0.0141], ["N", 0.832, 0.9973, 0.0132], ["N", 0.6651, 0.1661, 0.0126], ["N", 0.8324, 0.4988, 0.0128], ["N", 0.9923, 0.8305, 0.0142], ["N", 0.9998, 0.3332, 0.013], ["Ga", 0.1662, 0.6642, 0.054], ["Ga", 0.3335, 0.0001, 0.0552], ["Ga", 0.1668, 0.1658, 0.0549], ["Ga", 0.3333, 0.5011, 0.0552], ["Ga", 0.4992, 0.8323, 0.0546], ["Ga", 0.4999, 0.3321, 0.0547], ["Ga", 0.668, 0.6678, 0.0546], ["Ga", 0.8333, 0.9996, 0.0542], ["Ga", 0.6667, 0.1672, 0.054], ["Ga", 0.8339, 0.5003, 0.0537], ["Ga", 0.9977, 0.8328, 0.0547], ["Ga", 0.9998, 0.3342, 0.054], ["N", 0.0, 0.5, 0.0679], ["N", 0.1667, 0.8333, 0.0679], ["N", 0.0, 0.0, 0.0679], ["N", 0.1667, 0.3333, 0.0679], ["N", 0.3333, 0.6667, 0.0679], ["N", 0.3333, 0.1667, 0.0679], ["N", 0.5, 0.5, 0.0679], ["N", 0.6667, 0.8333, 0.0679], ["N", 0.5, 0.0, 0.0679], ["N", 0.6667, 0.3333, 0.0679], ["N", 0.8333, 0.6667, 0.0679], ["N", 0.8333, 0.1667, 0.0679], ["Ga", 0.0, 0.5, 0.1089], ["Ga", 0.1667, 0.8333, 0.1089], ["Ga", 0.0, 0.0, 0.1089], ["Ga", 0.1667, 0.3333, 0.1089], ["Ga", 0.3333, 0.6667, 0.1089], ["Ga", 0.3333, 0.1667, 0.1089], ["Ga", 0.5, 0.5, 0.1089], ["Ga", 0.6667, 0.8333, 0.1089], ["Ga", 0.5, 0.0, 0.1089], ["Ga", 0.6667, 0.3333, 0.1089], ["Ga", 0.8333, 0.6667, 0.1089], ["Ga", 0.8333, 0.1667, 0.1089], ["N", 0.1667, 0.6667, 0.1223], ["N", 0.3333, 1.0, 0.1223], ["N", 0.1667, 0.1667, 0.1223], ["N", 0.3333, 0.5, 0.1223], ["N", 0.5, 0.8333, 0.1223], ["N", 0.5, 0.3333, 0.1223], ["N", 0.6667, 0.6667, 0.1223], ["N", 0.8333, 1.0, 0.1223], ["N", 0.6667, 0.1667, 0.1223], ["N", 0.8333, 0.5, 0.1223], ["N", 0.0, 0.8333, 0.1223], ["N", 1.0, 0.3333, 0.1223], ["Ga", 0.1667, 0.6667, 0.1634], ["Ga", 0.3333, 1.0, 0.1634], ["Ga", 0.1667, 0.1667, 0.1634], ["Ga", 0.3333, 0.5, 0.1634], ["Ga", 0.5, 0.8333, 0.1634], ["Ga", 0.5, 0.3333, 0.1634], ["Ga", 0.6667, 0.6667, 0.1634], ["Ga", 0.8333, 1.0, 0.1634], ["Ga", 0.6667, 0.1667, 0.1634], ["Ga", 0.8333, 0.5, 0.1634], ["Ga", 0.0, 0.8333, 0.1634], ["Ga", 1.0, 0.3333, 0.1634], ["N", 0.0, 0.5, 0.1768], ["N", 0.1667, 0.8333, 0.1768], ["N", 0.0, 0.0, 0.1768], ["N", 0.1667, 0.3333, 0.1768], ["N", 0.3333, 0.6667, 0.1768], ["N", 0.3333, 0.1667, 0.1768], ["N", 0.5, 0.5, 0.1768], ["N", 0.6667, 0.8333, 0.1768], ["N", 0.5, 0.0, 0.1768], ["N", 0.6667, 0.3333, 0.1768], ["N", 0.8333, 0.6667, 0.1768], ["N", 0.8333, 0.1667, 0.1768], ["Ga", 0.0, 0.5, 0.2178], ["Ga", 0.1667, 0.8333, 0.2178], ["Ga", 0.0, 0.0, 0.2178], ["Ga", 0.1667, 0.3333, 0.2178], ["Ga", 0.3333, 0.6667, 0.2178], ["Ga", 0.3333, 0.1667, 0.2178], ["Ga", 0.5, 0.5, 0.2178], ["Ga", 0.6667, 0.8333, 0.2178], ["Ga", 0.5, 0.0, 0.2178], ["Ga", 0.6667, 0.3333, 0.2178], ["Ga", 0.8333, 0.6667, 0.2178], ["Ga", 0.8333, 0.1667, 0.2178], ["N", 0.1667, 0.6667, 0.2312], ["N", 0.3333, 1.0, 0.2312], ["N", 0.1667, 0.1667, 0.2312], ["N", 0.3333, 0.5, 0.2312], ["N", 0.5, 0.8333, 0.2312], ["N", 0.5, 0.3333, 0.2312], ["N", 0.6667, 0.6667, 0.2312], ["N", 0.8333, 1.0, 0.2312], ["N", 0.6667, 0.1667, 0.2312], ["N", 0.8333, 0.5, 0.2312], ["N", 0.0, 0.8333, 0.2312], ["N", 1.0, 0.3333, 0.2312], ["H", 0.3333, 1.0, 0.2526], ["H", 0.1667, 0.1667, 0.2526], ["H", 0.3333, 0.5, 0.2526], ["H", 0.5, 0.8333, 0.2526], ["H", 0.6667, 0.6667, 0.2526], ["H", 0.6667, 0.1667, 0.2526], ["H", 0.8333, 0.5, 0.2526], ["H", 0.0, 0.8333, 0.2526], ["H", 1.0, 0.3333, 0.2526], ["O", 0.4908, 0.72, 0.8473], ["O", 0.6516, 0.8196, 0.6259], ["Al", 0.3704, 0.8938, 0.644], ["O", 0.209, 0.5557, 0.8393], ["Al", 0.1831, 0.1717, 0.9511], ["Al", 0.5081, 0.1309, 0.807], ["O", 0.9755, 0.3822, 0.8143], ["O", 0.1707, 0.6134, 0.78], ["O", 0.8607, 0.0917, 0.8039], ["O", 0.5173, 0.0263, 0.6242], ["Al", 0.0792, 0.4323, 0.7841], ["Al", 0.1403, 0.1823, 0.8859], ["O", 0.4779, 0.8878, 0.6741], ["Al", 0.9122, 0.8655, 0.8716], ["Sm", 0.7034, 0.1879, 0.7541], ["O", 0.7831, 0.1209, 0.9055], ["Al", 0.7478, 0.6595, 0.7072], ["Sm", 0.0068, 0.4503, 0.8592], ["O", 0.3043, 0.2012, 0.7365], ["Al", 0.655, 0.5036, 0.9487], ["Sm", 0.8088, 0.312, 0.9334], ["Sm", 0.0237, 0.6696, 0.657], ["Sm", 0.8418, 0.8684, 0.6511], ["O", 0.7637, 0.6921, 0.8728], ["O", 0.5156, 0.5017, 0.9662], ["Sm", 0.3698, 0.4235, 0.7153], ["O", 0.1768, 0.8718, 0.7951], ["O", 0.836, 0.6542, 0.6274], ["O", 0.7156, 0.3318, 0.7244], ["Al", 0.8213, 0.9867, 0.7181], ["Al", 0.3112, 0.3043, 0.6453], ["O", 0.0189, 0.0315, 0.9613], ["O", 0.6886, 0.225, 0.8005], ["Sm", 0.8298, 0.9949, 0.9355], ["O", 0.8223, 0.5618, 0.6853], ["O", 0.8178, 0.4901, 0.9064], ["O", 0.94, 0.3243, 0.7596], ["Al", 0.8257, 0.2169, 0.8168], ["Sm", 0.0034, 0.2545, 0.6623], ["O", 0.4949, 0.836, 0.9114], ["O", 0.7966, 0.2018, 0.8534], ["Al", 0.1392, 0.7811, 0.874], ["O", 0.3083, 0.1196, 0.961], ["Al", 0.1811, 0.0137, 0.6467], ["O", 0.0444, 0.4746, 0.6652], ["O", 0.4581, 0.1294, 0.7711], ["O", 0.0406, 0.8773, 0.6715], ["O", 0.8893, 0.0362, 0.6838], ["O", 0.594, 0.4108, 0.8622], ["O", 0.9824, 0.4913, 0.9583], ["O", 0.5828, 0.5078, 0.9163], ["O", 0.0663, 0.7113, 0.8411], ["O", 0.1125, 0.6295, 0.894], ["O", 0.323, 0.1709, 0.6261], ["Sm", 0.6424, 0.4663, 0.654], ["Sm", 0.0693, 0.7173, 0.7572], ["Al", 0.696, 0.5237, 0.8888], ["O", 0.8519, 0.6259, 0.7354], ["Sm", 0.5657, 0.9399, 0.8637], ["O", 0.815, 0.652, 0.9599], ["Sm", 0.0954, 0.0363, 0.7075], ["O", 0.034, 0.9999, 0.6244], ["Al", 0.023, 0.8005, 0.8155], ["O", 0.7838, 0.9532, 0.8566], ["O", 0.661, 0.3506, 0.9604], ["O", 0.4624, 0.0415, 0.7159], ["O", 0.6449, 0.8493, 0.9619], ["O", 0.2118, 0.921, 0.7279], ["Al", 0.3079, 0.9027, 0.6976], ["O", 0.3177, 0.9971, 0.667], ["O", 0.2156, 0.2469, 0.9184], ["Al", 0.5934, 0.0365, 0.6946], ["O", 0.0528, 0.2727, 0.8736], ["O", 0.0345, 0.5465, 0.7215], ["O", 0.0314, 0.8303, 0.8906], ["O", 0.9708, 0.0965, 0.7381], ["Al", 0.3094, 0.736, 0.9003], ["O", 0.1459, 0.8358, 0.9664], ["Sm", 0.2841, 0.7642, 0.8175], ["O", 0.1848, 0.3587, 0.7689], ["Sm", 0.013, 0.6853, 0.9313], ["O", 0.6804, 0.3209, 0.6253], ["O", 0.3191, 0.5762, 0.894], ["O", 0.2067, 0.7315, 0.6858], ["Sm", 0.7176, 0.6687, 0.7668], ["O", 0.4741, 0.4827, 0.6261], ["O", 0.6823, 0.0127, 0.7229], ["Al", 0.4878, 0.8312, 0.9479], ["O", 0.1942, 0.8608, 0.6263], ["O", 0.2674, 0.1697, 0.8683], ["O", 0.1115, 0.344, 0.7083], ["O", 0.3552, 0.6652, 0.9601], ["O", 0.3423, 0.7282, 0.6273], ["O", 0.5394, 0.4951, 0.79], ["Al", 0.0494, 0.2767, 0.7421], ["O", 0.9026, 0.6897, 0.7909], ["Al", 0.4168, 0.2973, 0.8528], ["Sm", 0.3536, 0.2987, 0.7854], ["Sm", 0.3644, 0.4815, 0.9319], ["O", 0.8321, 0.1721, 0.6255], ["O", 0.3292, 0.5816, 0.6946], ["O", 0.9672, 0.0275, 0.8924], ["Sm", 0.6112, 0.6107, 0.8334], ["O", 0.7024, 0.1726, 0.6731], ["O", 0.4293, 0.3886, 0.6737], ["O", 0.1837, 0.3389, 0.6286], ["O", 0.9629, 0.9009, 0.8343], ["Al", 0.1529, 0.5449, 0.6962], ["O", 0.3192, 0.8319, 0.8681], ["O", 0.4268, 0.2184, 0.8213], ["Sm", 0.4707, 0.6704, 0.6578], ["O", 0.8331, 0.1624, 0.962], ["O", 0.6739, 0.6797, 0.6745], ["O", 0.712, 0.794, 0.8034], ["Al", 0.3016, 0.9566, 0.95], ["O", 0.2645, 0.85, 0.9208], ["O", 0.3819, 0.4353, 0.8441], ["O", 0.4592, 0.9656, 0.9629], ["O", 0.484, 0.979, 0.8231], ["O", 0.5884, 0.5644, 0.7263], ["O", 0.8226, 0.8318, 0.722], ["Al", 0.8774, 0.1259, 0.8745], ["Al", 0.8566, 0.49, 0.7167], ["Al", 0.8322, 0.9436, 0.8206], ["O", 0.1789, 0.1644, 0.6683], ["Al", 0.3432, 0.5598, 0.8579], ["O", 0.2125, 0.3287, 0.9663], ["Al", 0.3652, 0.0813, 0.7401], ["Al", 0.678, 0.1678, 0.6378]]}, "definitions": "The barrier for holes is the channel's valence edge less the insulator's, and that for electrons is the insulator's conduction edge less the channel's. By our own rule, the glass's valence edge passes over one filled level for every 20 anions, which in oxides usually puts it 0.2 to 0.7 eV under the highest, and with nitrogen can put it further. Its conduction edge passes over up to as many empty levels that are spread over fewer than ten atoms.", "run_times": ["r²SCAN and HSE06 on the channel's crystal in our DFT code (4 atoms): 11 s on 16 vCPUs (Intel Xeon).", "melt, quench and vibrations of the glass with PET-MAD, 6 runs (110 atoms): 822 to 924 s each on 4 vCPUs (Intel Xeon).", "r²SCAN relaxation of the glass in our DFT code, 6 runs (110 atoms): 108 to 467 s each on 16 vCPUs (AMD EPYC, Intel Xeon).", "levels of the glass in our DFT code, once with HSE06 and twice with dielectric-dependent PBE0, 6 runs (110 atoms): 284 to 416 s each on 16 vCPUs (Intel Xeon).", "melt and quench of the insulator on the channel with PET-MAD, 10 runs (297 atoms): 1,193 to 1,898 s each on 16 vCPUs (AMD EPYC).", "r²SCAN relaxation of the stack in our DFT code, 10 runs (387 atoms): 485 to 856 s each on 16 vCPUs (AMD EPYC, Intel Xeon)."]}